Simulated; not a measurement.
{"fragment": "cyclo[C(CH2CH2)CH(O)CHCHCHCH]", "formula": "C8H9O", "face": "Ru(10-15)", "about": "Part of a network of reactions for the thermal atomic layer deposition of Ru on itself. The slab was cut from the crystal at rev-vdW-DF2's lattice (a = 2.711, c = 4.276 Å), and is 7.2 Å thick, with its lowest 50% of atoms held. It has narrow (0001) terraces, between steps of both close-packed sorts. In rev-vdW-DF2's tests of this slab with Cl, CO and an adatom, a finer k-mesh than the energies' moved an energy of adsorption by up to 0.01 eV (0.6%), a wider cell (where the site was the same) by 0.01 eV (0.6%), and more held layers by 0.13 eV (7.0%), where the percentages are of those energies' mean size.", "method": "Plane-wave PAW DFT. rev-vdW-DF2 made the structures and vibrations, from starts that learned potentials proposed, and r²SCAN+rVV10, optB88-vdW and RPBE are single points on those structures. optB88-vdW is close kin to rev-vdW-DF2, so their agreement shows little, and RPBE has no dispersion, so it binds large fragments too weakly. A star marks what is adsorbed. Each fragment is alone in its cell on a clean face, where a film that grows is crowded and rough. Energies are electronic, with no zero-point energy unless they say so. The slab is Ru80, with its lowest 40 atoms held, in a cell of 1.35 nm² by 22.5 Å, with a dipole correction. Its k-mesh is 2×2 shifted for structures and 3×3 for energies, which are extrapolated from a Gaussian smearing of 0.2 eV. Each energy had a search for lower electronic states. rev-vdW-DF2's also tested for a magnet, and the other methods have spin only where it found one. Free molecules and solids were relaxed in rev-vdW-DF2 too, in cells and meshes of their own, and each method has one cutoff for them and the slab. Atoms count as bonded within 1.22 times the sum of their covalent radii plus 0.1 Å, and hollows of different stacking aren't told apart. Wavenumbers are with the slab held still, so by the reduced mass the stretch of a bond to one of its atoms is too low, by up to about half where that atom is much the lighter.", "search": "The learned potential PET-MAD relaxed 112 starts, which were made by docking it at random sites. It then tried 96 changes to the lowest. Another learned potential relaxed 144 more starts. DFT relaxed 5 of the proposed structures.", "known_errors": ["Against 9 binding energies of H, O and small molecules on Ru, Rh and Ir, derived from measurements, the mean absolute error was 0.33 eV (29% of the mean size) in rev-vdW-DF2, 0.49 (43%) in r²SCAN+rVV10, 0.33 (29%) in optB88-vdW and 0.29 (25%) in RPBE. In rev-vdW-DF2, all of them were too strong. RPBE's error is mostly that of NH₃ and two alkanes, which it binds too weakly or not at all. In rev-vdW-DF2, 7 differences between them of over 0.2 eV (0.61 on average) were 25% off, and 100% had the right sign. So rev-vdW-DF2 missed our pass mark (0.2 eV and 25%, with differences under 50% off and 85% right in sign). Trends between faces are barely tested. No measured case had a halogen, a precursor or a large ligand, or was on Mo or a compound.", "A random 75 early fragments were searched again, about three times as hard and from another seed. In rev-vdW-DF2 that found a state over 0.1 eV lower (3% of a mean formation energy) in 6 of them, by at most 0.8 eV. The larger ones among them had had about 50 to 65 starts on PET-MAD, where later ones have 112."], "first_starts_that_became_something_else_on_PET-MAD": {"cyclo[C(CH2CH2)C(O)CHCHCHCH]* + H*": 23, "[O][CH]1[CH][CH][CH][CH][C]12[CH2][CH2]2*": 7, "cyclo[C(CH2CH2)CH(O)CHCHCCH]* + H*": 4, "[CH]1[CH][CH]2[O][CH]2[C]2([CH]1)[CH2][CH2]2*": 2, "others": 18}, "formation_energy_eV": {"reaction": "8 CH4(g) + H2O(g) → cyclo[C(CH2CH2)CH(O)CHCHCHCH]* + 12.5 H2(g)", "rev-vdW-DF2": 5.76, "r²SCAN+rVV10": 6.46, "optB88-vdW": 5.77, "RPBE": 9.25, "range": "3.49 eV, 51% of their mean size (0.70 eV without RPBE)", "signs": "agree"}, "in_rev-vdW-DF2": {"bonded": "C to 1 Ru (×6); O to 2 Ru", "bonds_to_the_slab_Å": {"C1–Ru(s)": [2.09], "C7–Ru(s)": [2.15], "C8–Ru(s)": [2.21], "C10–Ru(s)": [2.36], "C12–Ru(s)": [2.15], "C14–Ru(s)": [2.26], "O18–Ru(s)": [2.11, 2.13]}, "own_bonds_Å": {"C1–C4": 1.53, "C4–C7": 1.52, "C7–C8": 1.44, "C8–C10": 1.45, "C10–C12": 1.42, "C12–C14": 1.44, "C7–C16": 1.52, "C14–C16": 1.52, "C16–O18": 1.45}, "bader_charge_e": -1.03, "bader_charges_e": {"C1": -0.2, "C4": 0.06, "C7": -0.1, "C8": -0.12, "C10": -0.08, "C12": -0.11, "C14": -0.14, "C16": 0.47, "O18": -0.99}, "work_function_eV": {"clean": 4.87, "with_it": 4.33}, "d_band_centre_of_the_bonded_atoms_when_clean_eV": -1.41, "largest_move_of_a_slab_atom_Å": 0.1, "wavenumbers_cm-1": "79 112 121 193 265 270 297 332 356 359 425 455 478 499 519 550 571 631 744 757 769 789 835 859 884 914 955 958 981 1032 1060 1085 1098 1120 1194 1232 1243 1248 1302 1331 1370 1371 1395 1409 1435 2806 2815 2893 2934 2951 3005 3045 3052 3089", "poses_and_their_eV_above_it_on_the_structures_mesh": [["C to 1 Ru (×6); O to 2 Ru", 0.0], ["C to 1 Ru (×5); O to 3 Ru", 0.08], ["C to 1 Ru (×6); O to 1 Ru", 0.12], ["C to 1 Ru (×6); O to 2 Ru", 0.18], ["C to 1 Ru (×4); C to 2 Ru (×2); H to 1 Ru; O to 2 Ru", 0.31]], "structure_Å": "C1 0.00 0.00 1.91; H2 0.95 0.23 2.43; H3 -0.33 -1.00 2.23; C4 -1.09 1.03 2.19; H5 -1.30 1.06 3.29; H6 -2.03 0.69 1.72; C7 -0.81 2.45 1.72; C8 0.43 3.10 2.01; H9 1.26 2.53 2.43; C10 0.52 4.55 2.09; H11 1.45 4.99 2.46; C12 -0.65 5.35 2.01; H13 -0.66 6.38 2.40; C14 -1.78 4.77 1.36; H15 -2.69 5.38 1.31; C16 -2.06 3.29 1.56; H17 -2.70 3.20 2.47; O18 -2.87 2.70 0.52; Ru(s) 0.60 -0.09 -0.09; Ru(s) 0.26 2.58 -0.13; Ru(s) -0.11 5.26 -0.07; Ru(s) -2.06 2.34 -1.42; Ru(s) -4.38 3.45 -0.74"}, "run_times": ["a search for a fragment's poses with the learned potential PET-MAD (98 atoms): 1,085 s on 16 vCPUs (AMD EPYC).", "relaxations with a learned potential, and not DFT (98 atoms): 35 s on one shared H100.", "rev-vdW-DF2 relaxation of a slab, 6 runs (80 to 98 atoms): 45 to 321 s each on 16 vCPUs (AMD EPYC, Intel Xeon).", "rev-vdW-DF2 single point on a slab, with a search for lower electronic states, 4 runs (80 to 98 atoms): 29 to 565 s each on 16 vCPUs (AMD EPYC).", "r²SCAN+rVV10 single point on a slab, with a search for lower electronic states, 2 runs (80 to 98 atoms): 156 to 203 s each on 16 vCPUs (AMD EPYC).", "optB88-vdW single point on a slab, with a search for lower electronic states, 2 runs (80 to 98 atoms): 54 to 259 s each on 16 vCPUs (AMD EPYC, Intel Xeon).", "RPBE single point on a slab, with a search for lower electronic states, 2 runs (80 to 98 atoms): 37 to 85 s each on 16 vCPUs (AMD EPYC, Intel Xeon).", "rev-vdW-DF2 force constants of an adsorbate by finite differences in the DFT code, 3 runs (98 atoms): 710 to 1,641 s each on 16 vCPUs (AMD EPYC, Intel Xeon)."]}